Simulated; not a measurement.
{"formula": "Ba2AuSi3", "space_group": "Fmmm", "property": "optical response and colour of a metal", "method": {"name": "r²SCAN", "program": "dft", "known_error": "In our tests on 21 metals, its reflectance near 633 nm missed the measured one by 4 percentage points in the median, but by 19 to 28 in copper, TiN and AuAl₂, and in an earlier test by 38 in VN."}, "notes": ["The spectrum is that of independent particles, without local fields or spin–orbit coupling. The free electrons' damping isn't calculated, but taken as 0.1 eV. The transitions between bands are smeared by 0.1 eV, and their lifetimes, which would smooth peaks and dips, are left out.", "A reflectance is a flat surface's at normal incidence, and the colour is that of its mirror reflection in daylight. They and ε are means over polarisations. The film is free-standing and has that mean ε, and the sunlight is AM1.5G. The sphere is far smaller than the wavelength, and a value for a range is a mean over photon energy."], "caution": "Some of these results are doubtful; see the notes after them.", "structure": {"cell": {"a": 8.505, "b": 10.062, "c": 14.71}, "sites": [["Ba", "8f", 0.25, 0.25, 0.25], ["Ba", "8h", 0, 0.2468, 0], ["Au", "8i", 0, 0, 0.3336], ["Si", "8i", 0, 0, 0.1621], ["Si", "16n", 0.2448, 0, 0.0812]], "relaxed_in": "r²SCAN", "starting_structure": "a calculated one from the Open Quantum Materials Database"}, "values": {"unscreened_plasma_energy_of_free_electrons_eV": null, "polarisation_of_plasmon_and_onset": "none, as they are those of the mean ε", "lowest_plasmon_eV": null, "interband_onset_eV": null, "reflectance_percent": {"450 nm": 40, "550 nm": 42, "633 nm": 41, "650 nm": 40}, "permittivity_at_633_nm": {"ε1": 8.4, "ε2": 14}, "interband_ε2": {"0.5 eV": 10, "0.75 eV": 26, "1 eV": 15, "1.25 eV": 12, "1.5 eV": 14, "2 eV": 14, "3 eV": 12, "5 eV": 8.1}, "colour_CIELAB": {"L*": 70, "a*": -1, "b*": 2, "C*": 2}, "sunlight_absorbed_by_an_opaque_piece_percent": 58, "daylight_through_a_10_nm_film_percent": 32, "width_of_hyperbolic_range_eV": 0.0, "absorption_of_a_small_sphere_in_water_um2_per_um3": {"400 to 700 nm": 12, "700 to 1350 nm": 5.6}, "mean_interband_ε2_from_800_to_2500_nm": 16}, "ground_state": {"method": "r²SCAN", "program": "dft", "energy_above_hull_meV_per_atom": 0, "magnetic_order": "none"}, "notes_on_the_results": {"notes": ["In this method it is a semimetal, whose few free carriers depend on how the Fermi level is smeared. Their plasma energy comes out about 1.2 eV (1.5 along a, 1.2 along b and 1.0 along c), which is too rough to count as a value, and the plasmon gets none either.", "Up to 8 eV, the mean ε₂ of the transitions between bands has local peaks of 27 at 0.8 eV, 14 at 1.8 eV and 14 at 3.3 eV. It is already over 1 at 0.3 eV, the lowest energy that is looked at, so no onset is given.", "At 633 nm, by axis, ε is 9.3 + 20i along a, 7.9 + 3.8i along b and 8.1 + 18i along c. Depending on the polarisation, it reflects 49% along a, 26% along b and 47% along c, a contrast of 23 points.", "Between 0.5 and 5 eV, a small sphere of it in water absorbs with its most prominent peak at 1.40 eV, where its cross-section for each volume is 6.3 μm² per μm³ and ε is 2.7 + 5.2i for the polarisation that absorbs most. By 5 eV that cross-section has risen further, to 64. The sphere's plasmon needs ε₁ near −3.5 and a small ε₂.", "From 3.33 eV to 5.75 eV, ε₁ is negative for one polarisation and positive for another. But to count as hyperbolic it has to be larger in size than ε₂ in both, and no such range is 0.05 eV wide. Within that stretch it comes nearest at 4.00 eV, where ε is −3.3 + 10i along a, 5.1 + 7.8i along b and −5.5 + 9.1i along c."]}, "run_times": {"this_property": ["r²SCAN single point with independent-particle optics (12 atoms, 192 k-points, 107 empty bands, k·p interpolation between the k-points): 54 min on 4 vCPUs (AMD EPYC)."]}}